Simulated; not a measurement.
{"formula": "Li2ZnSnSe4", "space_group": "Pc", "property": "relaxed structure and ground state", "method": {"name": "rev-vdW-DF2", "program": "VASP 6.6.1", "in_general": "The crystal is relaxed with density functional theory in VASP, a plane-wave PAW code, using rev-vdW-DF2, a nonlocal van der Waals functional, with spin. DFT starts from a learned potential's guess (PET-MAD or PET-OMat) where that lies near the starting structure, and from the starting structure too where the guess goes far. A few collinear magnetic orders are tried wherever a moment survives, and the relaxation keeps the starting symmetry unless such an order lowers it. All this is at 0 K, for perfectly ordered crystals, without zero-point energy, spin–orbit coupling or a Hubbard U. VASP gives the energies, forces and stresses, and our own optimiser moves the atoms and the cell, with the stress corrected for the finite cutoff."}, "structure": {"cell": {"a": 6.752, "b": 7.08, "c": 10.729, "beta": 128.96}, "sites": [["Li", "2a", 0, 0.1591, 0], ["Li", "2a", 0.2532, 0.335, 0.7554], ["Zn", "2a", 0.7468, 0.3255, 0.2507], ["Sn", "2a", 0.4995, 0.172, 0.5027], ["Se", "2a", 0.1161, 0.1807, 0.5004], ["Se", "2a", 0.3775, 0.3306, 0.2483], ["Se", "2a", 0.6287, 0.1701, 0.0064], ["Se", "2a", 0.8749, 0.3446, 0.7541]], "relaxed_in": "rev-vdW-DF2", "starting_structure": "a measured one from the Crystallography Open Database", "before_relaxation": {"space_group": "Pc", "cell": {"a": 6.685, "b": 7.03, "c": 10.671, "beta": 128.74}, "sites": [["Li", "2a", 0, 0.159, 0], ["Li", "2a", 0.262, 0.3307, 0.766], ["Zn", "2a", 0.7396, 0.3249, 0.248], ["Sn", "2a", 0.4905, 0.1733, 0.4991], ["Se", "2a", 0.1115, 0.1819, 0.4969], ["Se", "2a", 0.3713, 0.329, 0.2493], ["Se", "2a", 0.6181, 0.165, 0.0036], ["Se", "2a", 0.8616, 0.343, 0.7473]]}}, "values": {"volume_Å3_per_atom": 24.92, "density_g_per_cm3": 4.28, "formation_energy_eV_per_atom": -0.808, "band_gap_eV": 1.45, "least_direct_gap_eV": 1.45, "magnetic_order": "none"}, "measured": ["Measured at an unlisted temperature: a = 6.685 Å, b = 7.030 Å, c = 10.671 Å and β = 128.74° (Zhang et al., Dalton Transactions, 2015; COD 7035178). The relaxed volume is 2.0% larger. In the measured cell, the relaxed fractional coordinates put every atom within 0.11 Å of its measured place."], "notes_on_the_results": {"notes": ["Relaxed Li₂ZnSnSe₄: space group Pc, 16 atoms in the primitive cell, 24.92 Å³ per atom, 4.28 g/cm³", "Neighbours: Li1 and Li2 have 4 Se at 2.52 to 2.57 Å [LiSe₄ tetrahedron, angles 106 to 113°]. Zn has 4 Se (1 at 2.46, 1 at 2.47 and 2 at 2.48 Å) [ZnSe₄ tetrahedron, angles 106 to 114°]. Sn has 4 Se (1 at 2.56 and 3 at 2.57 Å) [SnSe₄ tetrahedron]. Se1, Se2, Se3 and Se4 have 1 Zn at 2.46 to 2.48 Å, 2 Li at 2.52 to 2.57 Å and 1 Sn at 2.56 to 2.57 Å.", "Formation energy: −0.808 eV per atom, from bcc Li (space group Im-3m), hcp Zn (space group P6_3/mmc), grey Sn (space group Fd-3m) and trigonal Se (space group P3_121).", "Magnetism: no moments survive from a start with parallel spins.", "Band gap (rev-vdW-DF2): 1.45 eV, direct, at Γ."]}, "run_times": {"this_calculation": ["VASP, rev-vdW-DF2 single point, 2 runs (16 atoms): 35 s (12 k-points, spin-polarised, light settings) and 69 s (54 k-points) on 32 vCPUs.", "The learned potential PET-OMat, finite-difference Hessian to precondition DFT's relaxation (16 atoms): 10 s on 4 vCPUs (Intel Xeon).", "VASP, rev-vdW-DF2 relaxation (16 atoms, 12 k-points, 3 steps): 77 s on 32 vCPUs (AMD EPYC).", "VASP, rev-vdW-DF2 single point with band energies (16 atoms, 36 k-points, bands at 115 k-points): 3.2 min on 32 vCPUs (AMD EPYC).", "Together these used 3.4 vCPU-hours."]}}